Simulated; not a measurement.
{"formula": "Y2Rh5Ga2Bi", "space_group": "P4/mbm", "property": "relaxed structure and formation energy", "method": {"name": "r²SCAN", "program": "our DFT code", "known_error": "On alloys and other crystals with few anions or none in our tests, it missed measured formation enthalpies by 0.05 eV per atom and volumes by 1.5% on average. Its competing phases and elements may have used any of our builds. Put on one zero, their energies agreed within 0.13 meV per atom in nine of ten, but about one magnetic run in fifty ended in another state."}, "notes": ["A learned potential took the relaxation's first steps, and DFT finished it. No distortion of lower symmetry was looked for, except any that an order of spins or orbitals brings, so the crystal may be unstable against one.", "The values with spin–orbit coupling rest on a further run, with no atom moved. All the others leave it out. In our tests on six compounds, our DFT code and VASP differed by 0.01 eV per atom on average in the coupling's effect on the formation energy.", "The hull is built from a list of measured and predicted phases of these elements, in the same method. Most of those were relaxed by a learned potential and then loosely by DFT, which in a few left the potential's cell as it was.", "In our tests the cohesive energies of 22 transition metals missed by 0.4 eV per atom on average, and a compound carries its elements' errors in proportion.", "Without spin–orbit coupling, which lowers free atoms of Tl, Pb, Bi and Po, the cohesive energy is too high.", "The states at the Fermi level are averaged over about 0.1 eV.", "A label such as Rh1 counts that element's sites, in the structure's order.", "Our list of phases has no other structure of this formula, so none was compared."], "structure": {"cell": {"a": 9.79, "c": 3.647}, "sites": [["Y", "4g", 0.1759, 0.6759, 0], ["Rh", "2c", 0, 0.5, 0.5], ["Rh", "8j", 0.0703, 0.2137, 0.5], ["Ga", "4g", 0.3797, 0.8797, 0], ["Bi", "2a", 0, 0, 0]], "relaxed_in": "r²SCAN", "before_relaxation": {"source": "a calculated one from the Alexandria database", "space_group": "P4/mbm", "cell": {"a": 9.886, "c": 3.663}, "sites": [["Y", "4g", 0.1752, 0.6752, 0], ["Rh", "2c", 0, 0.5, 0.5], ["Rh", "8j", 0.07, 0.2127, 0.5], ["Ga", "4g", 0.3789, 0.8789, 0], ["Bi", "2a", 0, 0, 0]]}}, "values": {"formation_energy_eV_per_atom": -0.793, "energy_above_hull_meV_per_atom": 0, "cohesive_energy_eV_per_atom": 5.13, "band_gap_eV": 0.0, "states_at_fermi_level_per_eV_per_atom": 0.24, "unenhanced_sommerfeld_coefficient_mJ_per_K2_per_mol_of_atoms": 0.57, "density_g_per_cm3": 9.89, "volume_Å3_per_atom": 17.47, "magnetic_order": "none", "formation_energy_with_spin_orbit_eV_per_atom": -0.773, "band_gap_with_spin_orbit_eV": 0.0, "states_at_fermi_level_with_spin_orbit_per_eV_per_atom": 0.25, "dimensions_of_bonding": 3, "is_polar": false, "nearest_neighbours_Å": {"Rh–Ga": 2.47, "Y–Ga": 2.82, "Rh–Bi": 2.86}, "neighbours": {"Y": "3 Ga (1 at 2.82 and 2 at 2.95 Å), 10 Rh (2 at 3.04, 4 at 3.10 and 4 at 3.21 Å), 2 Bi at 3.61 Å and 2 Y at 3.65 Å", "Rh1": "4 Ga at 2.47 Å, 4 Rh at 2.89 Å and 4 Y at 3.04 Å", "Rh2": "2 Ga at 2.49 Å (94° apart), 2 Bi at 2.86 Å, 4 Rh (1 at 2.89, 1 at 2.99 and 2 at 3.11 Å) and 4 Y (2 at 3.10 and 2 at 3.21 Å)", "Ga": "6 Rh (2 at 2.47 and 4 at 2.49 Å) and 3 Y (1 at 2.82 and 2 at 2.95 Å)", "Bi": "8 Rh at 2.86 Å and 4 Y at 3.61 Å"}, "shortest_distances_of_other_pairs_Å": {"Ga–Ga": 3.33, "Bi–Bi": 3.65, "Ga–Bi": 3.9}, "lowest_mixture_of_other_formulas": [{"formula": "YRh4Ga2", "space_group": "Pnma", "share_of_atoms": 0.7, "formation_energy_eV_per_atom": -0.751, "structure_is_by_analogy": true}, {"formula": "YRhBi", "space_group": "F-43m", "share_of_atoms": 0.3, "formation_energy_eV_per_atom": -0.853, "structure_is_from": "our own calculations"}], "energy_above_that_mixture_meV_per_atom": -11}, "notes_on_the_results": {"notes": ["The formation energy is relative to hcp Y (ferromagnetic in r²SCAN, unlike the real metal; the moments lower that metal by about 40 meV per Y atom), fcc Rh, α-Ga and rhombohedral Bi.", "The relaxed crystal is itself among the listed phases, one from Alexandria.", "No lower state came from starting with parallel spins.", "Its electrons could fill whole bands, but these overlap the next by at least 1.90 eV."]}, "run_times": {"relaxation_and_ground_state": ["The learned potential PET-MAD, first guess at the structure, which DFT may not use (20 atoms): 10 s on 4 vCPUs (Intel Xeon).", "Our DFT code, r²SCAN single point, 4 runs (20 atoms): from 26 s (90 k-points, light settings) to 45 s (90 k-points, spin-polarised, light settings) on 4 vCPUs (Intel Xeon), summing to 2.5 min.", "Our DFT code, r²SCAN single point (20 atoms, 252 k-points): 18 s on 16 vCPUs (Intel Xeon).", "Our DFT code, r²SCAN relaxation (20 atoms, 108 k-points, 5 steps): 20 s on 16 vCPUs (Intel Xeon).", "Our DFT code, r²SCAN single point with band energies (20 atoms, 126 k-points, bands at 87 k-points): 12 s on 16 vCPUs (AMD EPYC).", "Our DFT code, r²SCAN single point with density of states (20 atoms, 72 k-points, 576-point k-mesh for the density of states): 25 s on 16 vCPUs (Intel Xeon).", "Our DFT code, r²SCAN+SOC single point with density of states (20 atoms, 72 k-points, 576-point k-mesh for the density of states): 49 s on 16 vCPUs (AMD EPYC).", "Together these used 44 vCPU-minutes."]}}